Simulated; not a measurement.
{"property": "formation energy and charge levels of a defect in a 2D semiconductor or insulator", "host": "monolayer HfS₂ (1T)", "formula": "HfS2", "defect": "an adatom of Co", "symbol": "Co_ad", "series": ["Adatoms on monolayer HfS₂, with what is put in changing", "Monolayers with Co as an adatom, with the host changing"], "method": "Plane-wave PAW DFT in our DFT code, on a free-standing monolayer that repeats only in its plane, with no symmetry and no vibrations. r²SCAN+rVV10 made 90 rough relaxations in a cell of 36 sites at one k-point, from different sites, remade bonds, random moves and net spins, and from the lowest neutral shapes among 120 relaxations in the learned potential PET-MAD and in another. r²SCAN+rVV10 relaxed the lowest few at each charge in the main cell of 108 sites at Γ, and HSE06, which has no dispersion here, relaxed the lowest few of those, and each charge's shape at the next. r²SCAN+rVV10 also tried HSE06's lowest. rev-vdW-DF2 relaxed only r²SCAN+rVV10's lowest, or failing that HSE06's. Each of these three functionals has its own lattice, which is held. Forces were brought under 0.025 eV/Å. The charges from −2 to +2 were tried. The screened hybrid is a single point on HSE06's structure. It is r²SCAN with a share of exact exchange that follows the sheet's calculated screening, from 10% at short range to 100% at long range. Spin–orbit coupling is only in the values that name it, which are single points with any moment along the normal. Each listed charge's lowest state in the main cell was tested by our DFT code's search for lower electronic states. A charged cell is corrected to a lone defect by our own form of the dielectric-slab correction (after Komsa and others, Phys. Rev. X 4, 031044), with r²SCAN+rVV10's static polarisabilities and the far atoms' potentials.", "lab_check_and_known_error": "This kind missed its lab check for levels, sites and ionisation energies, and passed it for the type of doping. The levels were measured by tunnelling in Mo and W dichalcogenides on substrates, while these sheets are free, and are themselves uncertain by 0.1 to 0.35 eV. With spin–orbit shifts added, HSE06's one-electron levels missed 21 measured depths by 0.30 eV on average (14% of the gap, against a mark of 10%), mostly by being shallower, and ordered 87% of clearly different pairs rightly. Its charge transition levels missed 12 by 0.29 eV (15%), the screened hybrid's by 0.27 (14%), and both ordered only 55% rightly. HSE06 had the measured type of doping in 24 of 26 cases, and the site, shape or spin in 10 of 14, some of them measured on thicker crystals, and two hosts' ionisation energies missed by 3% on average. Before doubtful measurements were set aside those were 25 of 29, 10 of 15 and, for three hosts, 6%. No formation energy was checked against a measurement. In r²SCAN+rVV10, and mostly in Mo and W dichalcogenides, a cell about twice as large moved formation energies and levels by 0.02 eV on average (under 1% of the mean energy or gap), though a shallow carrier's can move by 0.2. In that functional VASP repeated 49 formation energies to 0.02 eV on average (0.7% of their mean size), and 99 levels to under 0.01 eV (0.3% of the gap). In 59 cases from across this kind, a search with three times the starts found an HSE06 state that was over 0.1 eV lower (4% of a typical gap) at 10 of 195 charges, by up to 0.85 eV, though at none in a Mo or W dichalcogenide.", "definitions": "A defect counts as named while its guests stay near their sites and no other atom leaves its own by most of a bond. Other defects of the same atoms, such as swaps, weren't searched in full. Charge transition levels are thermodynamic, between the lowest shapes and spins found at each charge, and include the weakly screened energy of charging a sheet in vacuum. Of the band gaps, only the screened hybrid's and G₀W₀'s have that energy too, so a level just beyond another method's edge (a negative depth) can be inside a free sheet's gap. The screened hybrid's depths can be a few tenths of an eV too large, as its gap is mostly wider than G₀W₀'s and lacks spin–orbit coupling. A substrate or a dielectric would narrow the gap, and make donors and acceptors shallower. A carrier spreads over the cell if its mean weight on the outer half of the atoms is over 60% of that on all. A charge that is only such a carrier isn't counted, and a method that doesn't hold a charge has no value for its levels. A defect that is positive at mid-gap acts as a donor, and one that is negative as an acceptor, while a neutral one may still be a deep trap. There two charges are given where a level lies within 0.1 eV, and a neutral defect's spread carrier counts as given up. The screening length is 2π times the in-plane polarisability. One-electron levels are Kohn–Sham eigenvalues above that method's valence band, aligned by the far atoms with no charge correction. They're among the ten bands on either side of the last filled one, less those that spread over the cell. Without spin or spin–orbit coupling each holds two electrons. HSE06's solid reservoirs have r²SCAN+rVV10's cells, which are scaled to its own minimum unless they hold layers, chains or molecules. In a limit that is rich in one of the host's elements, the monolayer sets the other's, and no further compound is considered. A method in which the monolayer is unstable against its elements has no such limits. Heights count from the bent sheet, and nearest atoms are in Å from the defect's middle, with z along the normal. Moments are Hirshfeld's. A small v is a vacancy.", "notes": ["The functionals differ over magnetic metals, and HSE06 suits them least, so formation energies from metallic Co are less sure, though the levels don't rest on that. In HSE06, r²SCAN+rVV10 and rev-vdW-DF2 that metal has 2.0, 1.7 and 1.6 μB, and a cohesion of 3.2, 4.9 and 5.2 eV an atom.", "Co_ad(+2) ended with another shape in rev-vdW-DF2 than it started with.", "Co_ad(0) is counted, in r²SCAN+rVV10 and the runs that start from it, with a net spin of 1 μB.", "Co_ad(0) has a spin that may depend on the cell and its k-point, since carriers spread over the cell.", "Co_ad(-1) has opposed moments in HSE06, which favours them, so it may be a broken-symmetry stand-in for the true spin state. Its largest moment is 1.5 μB there, and 0.0 in r²SCAN+rVV10.", "At the charge -2, r²SCAN+rVV10 didn't hold a further electron at the defect."], "host_values": {"lattice_constants_Å": {"HSE06": [3.649], "r²SCAN+rVV10": [3.633], "rev-vdW-DF2": [3.629]}, "bonds_in_HSE06_Å": {"Hf–S": [2.55]}, "band_gap_eV": {"HSE06": 2.18, "screened hybrid": 3.05, "r²SCAN+rVV10": 1.63, "rev-vdW-DF2": 1.22, "r²SCAN+rVV10 with spin–orbit coupling": 1.56, "G₀W₀ from r²SCAN, on HSE06's structure": 3.04}, "valence_band_from_the_vacuum_eV": {"HSE06": -7.06, "screened hybrid": -7.5, "r²SCAN+rVV10": -6.71, "rev-vdW-DF2": -6.52, "r²SCAN+rVV10 with spin–orbit coupling": -6.64}, "static_screening_length_in_r²SCAN+rVV10_Å": 101.8, "carriers_trapped_by_the_perfect_sheet": {"about": "In the same cells and methods, the sheet with no defect was searched for a pair of holes or of electrons that traps itself, from joined atoms and broken bonds, and in HSE06 for a single carrier, from a few distortions. A positive depth means that they are lower trapped than in the band, and a negative one that the state is metastable. No barrier to trapping was calculated, and none of this was checked against a measurement.", "states": [{"carriers": "two holes", "structure_in_HSE06": "Of the host's atoms, these have drawn together: S–S from 3.65 to 2.09 Å. Of the host's atoms, these have drawn apart: Hf–S from 2.55 to 3.66 Å (×2). The sheet bends by 0.2 Å across the cell.", "transition": "(+2/0)", "above_the_valence_band_eV": {"HSE06": -0.27, "screened hybrid": 0.06, "r²SCAN+rVV10": -0.7}}]}, "formation_energy_eV_per_formula_unit": {"HSE06": -5.32, "r²SCAN+rVV10": -5.21, "rev-vdW-DF2": -4.72}}, "formation_energy_when_neutral_eV": {"caution": "Some of these results are doubtful; see the notes after them.", "from hcp Co": {"HSE06": 0.88, "r²SCAN+rVV10": 1.33, "rev-vdW-DF2": 1.18}, "notes_on_the_results": {"caution": ["A carrier spreads over the cell, so this value depends on the cell's size. In r²SCAN+rVV10 it moves by +0.02 eV from Γ to the zone's boundary. At the charge 0, r²SCAN+rVV10 has another shape or spin than HSE06, and rev-vdW-DF2 starts from that."]}}, "energy_released_as_the_free_neutral_atom_joins_the_sheet_eV": {"HSE06": 2.36, "r²SCAN+rVV10": 3.56, "rev-vdW-DF2": 3.99}, "charge_with_the_Fermi_level_at_mid_gap": {"HSE06": "+1", "screened hybrid": "+1", "r²SCAN+rVV10": "+1", "rev-vdW-DF2": "+1 or 0"}, "charges_stable_within_the_gap": {"HSE06": [2, 1, 0], "screened hybrid": [2, 1, 0, -1]}, "charge_transition_levels": [{"transition": "(+2/+1)", "from_the_vacuum_eV": {"HSE06": -6.83, "screened hybrid": -7.01, "r²SCAN+rVV10": -7.09, "rev-vdW-DF2": -7.01, "r²SCAN+rVV10 with spin–orbit coupling": -7.08}, "above_the_valence_band_eV": {"HSE06": 0.23, "screened hybrid": 0.48, "r²SCAN+rVV10": -0.38, "rev-vdW-DF2": -0.49, "r²SCAN+rVV10 with spin–orbit coupling": -0.44}, "below_the_conduction_band_eV": {"HSE06": 1.95, "screened hybrid": 2.57, "r²SCAN+rVV10": 2.0, "rev-vdW-DF2": 1.72, "r²SCAN+rVV10 with spin–orbit coupling": 2.0}}, {"transition": "(+1/0)", "caution": "Some of these results are doubtful; see the notes after them.", "from_the_vacuum_eV": {"HSE06": -5.17, "screened hybrid": -5.15, "r²SCAN+rVV10": -5.42, "rev-vdW-DF2": -5.9, "r²SCAN+rVV10 with spin–orbit coupling": -5.42}, "above_the_valence_band_eV": {"HSE06": 1.89, "screened hybrid": 2.34, "r²SCAN+rVV10": 1.29, "rev-vdW-DF2": 0.62, "r²SCAN+rVV10 with spin–orbit coupling": 1.22}, "below_the_conduction_band_eV": {"HSE06": 0.29, "screened hybrid": 0.71, "r²SCAN+rVV10": 0.34, "rev-vdW-DF2": 0.61, "r²SCAN+rVV10 with spin–orbit coupling": 0.34}, "notes_on_the_results": {"caution": ["A carrier spreads over the cell, so this is a shallow, band-like level whose depth is mostly set by the cell's size, above all in the screened hybrid. In r²SCAN+rVV10 it moves by -0.01 eV from Γ to the zone's boundary. At the charge 0, r²SCAN+rVV10 has another shape or spin than HSE06, and rev-vdW-DF2 starts from that."]}}, {"transition": "(0/-1)", "caution": "Some of these results are doubtful; see the notes after them.", "from_the_vacuum_eV": {"HSE06": -4.64, "screened hybrid": -4.86, "r²SCAN+rVV10": -5.03, "rev-vdW-DF2": -5.47, "r²SCAN+rVV10 with spin–orbit coupling": -5.03}, "above_the_valence_band_eV": {"HSE06": 2.41, "screened hybrid": 2.64, "r²SCAN+rVV10": 1.67, "rev-vdW-DF2": 1.05, "r²SCAN+rVV10 with spin–orbit coupling": 1.61}, "below_the_conduction_band_eV": {"HSE06": -0.23, "screened hybrid": 0.42, "r²SCAN+rVV10": -0.05, "rev-vdW-DF2": 0.17, "r²SCAN+rVV10 with spin–orbit coupling": -0.05}, "notes_on_the_results": {"caution": ["A carrier spreads over the cell at one of the two charges, so this value depends on the cell's size. At the charge 0, r²SCAN+rVV10 has another shape or spin than HSE06, and rev-vdW-DF2 starts from that. At the charge -1 the carrier is lower when spread over the cell in HSE06, where a higher state that holds it is counted."]}}], "agreement_of_the_methods": "HSE06, r²SCAN+rVV10 and rev-vdW-DF2 agree on the sign of the formation energy from the elements, and span 0.45 eV, or 34% of the largest. HSE06, screened hybrid, r²SCAN+rVV10 and rev-vdW-DF2 agree on its charge at mid-gap, though a level lies close to there. From the vacuum, the 4 functionals' (+2/+1) levels span 0.26 eV, or 12% of HSE06's gap. From the vacuum, the 4 functionals' (+1/0) levels span 0.75 eV, or 34% of HSE06's gap. From the vacuum, the 4 functionals' (0/-1) levels span 0.83 eV, or 38% of HSE06's gap.", "states": [{"charge": 2, "method": "HSE06", "net_spin_μB": 3, "structure": "One Co lies 0.99 Å beyond the sheet's outer plane of atoms, in line with a site of S on the sheet's far side along the normal, with 3 S at 2.27 Å and 3 Hf at 3.37 Å. The sheet bends by 0.1 Å across the cell.", "largest_moments_μB": ["Co 2.61", "S 0.08", "S 0.08", "S 0.08"], "Bader_charges_e": ["Co +1.07"], "one_electron_levels_in_the_gap_eV": {"HSE06": ["1.98: down, empty, 34% on Co, 33% on Hf, 33% on S", "2.09 (×2): down, empty, 39% on Hf, 35% on S, 25% on Co"], "r²SCAN+rVV10 with spin–orbit coupling": ["0.98 (×2): empty", "1.03: empty"]}, "charge_correction_eV": 2.08, "nearest_atoms": ["Co 0.00 0.00 2.31", "S 1.78 1.03 1.35", "S 0.00 -2.05 1.35", "S -1.78 1.03 1.35", "Hf -1.89 -1.09 -0.26", "Hf 1.89 -1.09 -0.25", "Hf 0.00 2.18 -0.25", "S 0.00 0.00 -1.58"], "next_states_found": [{"higher_by_eV": {"HSE06": 0.05}, "net_spin_μB": 3, "structure": "One Co lies 1.10 Å beyond the sheet's outer plane of atoms, in line with a site of Hf along the normal, with 3 S at 2.28 Å and 1 Hf at 2.96 Å. The sheet bends by 0.2 Å across the cell."}]}, {"charge": 1, "method": "HSE06", "net_spin_μB": 2, "structure": "One Co lies 0.68 Å beyond the sheet's outer plane of atoms, in line with a site of S on the sheet's far side along the normal, with 3 S at 2.26 Å and 3 Hf at 3.01 Å.", "largest_moments_μB": ["Co 1.95"], "Bader_charges_e": ["Co +0.64"], "one_electron_levels_in_the_gap_eV": {"HSE06": [], "r²SCAN+rVV10 with spin–orbit coupling": ["0.03: filled"]}, "charge_correction_eV": 0.53, "nearest_atoms": ["Co 0.00 0.00 2.12", "S 1.88 1.09 1.50", "S 0.00 -2.17 1.49", "S -1.88 1.09 1.49", "Hf 1.85 -1.06 0.01", "Hf -1.84 -1.06 0.00", "Hf 0.00 2.14 0.01", "S 0.00 0.01 -1.39"], "next_states_found": [{"higher_by_eV": {"HSE06": 0.08}, "net_spin_μB": 2, "structure": "One Co lies 0.96 Å beyond the sheet's outer plane of atoms, in line with a site of Hf along the normal, with 3 S at 2.29 Å and 1 Hf at 2.63 Å."}]}, {"charge": 0, "method": "HSE06", "net_spin_μB": 3, "structure": "One Co lies 0.63 Å beyond the sheet's outer plane of atoms, in line with a site of S on the sheet's far side along the normal, with 3 S at 2.25 Å and 3 Hf at 2.96 Å.", "largest_moments_μB": ["Co 1.97", "Hf 0.05", "Hf 0.05", "Hf 0.05"], "Bader_charges_e": ["Co +0.60"], "electrons_spread_over_the_cell": 1, "one_electron_levels_in_the_gap_eV": {"HSE06": [], "r²SCAN+rVV10 with spin–orbit coupling": ["0.03 (×2): filled", "0.12: filled", "0.26: filled", "0.70: filled", "0.94: filled"]}, "nearest_atoms": ["Co 0.00 0.00 2.08", "S 1.88 1.09 1.51", "S 0.00 -2.18 1.51", "S -1.89 1.09 1.51", "Hf 1.83 -1.06 0.01", "Hf 0.00 2.12 0.01", "Hf -1.84 -1.06 0.01", "S 0.00 0.00 -1.42"], "next_states_found": [{"higher_by_eV": {"HSE06": 0.1}, "net_spin_μB": 1, "structure": "One Co lies 0.55 Å beyond the sheet's outer plane of atoms, in line with a site of S on the sheet's far side along the normal, with 3 S at 2.22 (×2) and 2.25 Å and 3 Hf at 2.89 Å. Its moments are opposed (a broken-symmetry state), so this isn't a true gap between multiplets."}, {"higher_by_eV": {"HSE06": 0.12}, "net_spin_μB": 3, "structure": "One Co lies 0.95 Å beyond the sheet's outer plane of atoms, in line with a site of Hf along the normal, with 3 S at 2.29 Å and 1 Hf at 2.62 Å."}]}, {"charge": -1, "method": "HSE06", "net_spin_μB": 0, "structure": "One Co lies 0.43 Å beyond the sheet's outer plane of atoms, in line with a site of S on the sheet's far side along the normal, with 3 S at 2.20 Å and 3 Hf at 2.79 Å.", "largest_moments_μB": ["Co 1.52", "Hf -0.23", "Hf -0.23", "Hf -0.23", "Hf -0.10", "Hf -0.10", "Hf -0.10"], "Bader_charges_e": ["Co +0.34"], "one_electron_levels_in_the_gap_eV": {"HSE06": ["0.05 (×2): down, filled, 54% on S, 39% on Co, 8% on Hf", "1.10 (×2): down, filled, 39% on Co, 31% on S, 30% on Hf", "1.43: down, filled, 44% on Hf, 38% on S, 18% on Co"], "r²SCAN+rVV10 with spin–orbit coupling": ["0.29 (×2): filled", "0.34 (×2): filled", "0.41 (×2): filled", "0.89 (×4): filled"]}, "charge_correction_eV": 0.42, "nearest_atoms": ["Co 0.00 0.00 1.88", "S 1.88 1.08 1.50", "S -1.88 1.08 1.50", "S 0.00 -2.17 1.50", "Hf 1.80 -1.04 0.01", "Hf 0.00 2.08 0.01", "Hf -1.80 -1.04 0.01", "S 0.00 0.00 -1.50"], "next_states_found": [{"higher_by_eV": {"HSE06": 0.35}, "net_spin_μB": 0, "structure": "One Co lies 0.34 Å beyond the sheet's outer plane of atoms, in line with a site of S on the sheet's far side along the normal, with 3 S at 2.15 Å and 3 Hf at 2.71 Å."}]}], "lowest_neutral_shapes_of_the_search": [{"method": "r²SCAN+rVV10, roughly, in the small cell", "above_the_lowest_eV": 0.0, "net_spin_μB": 1, "structure": "One Co lies 0.43 Å beyond the sheet's outer plane of atoms, in line with a site of S on the sheet's far side along the normal, with 3 S at 2.17 (×2) and 2.19 Å and 3 Hf at 2.79 (×2) and 2.82 Å."}, {"method": "r²SCAN+rVV10, roughly, in the small cell", "above_the_lowest_eV": 0.52, "net_spin_μB": 1, "structure": "One Co lies 0.65 Å beyond the sheet's outer plane of atoms, in line with a site of Hf along the normal, with 3 S at 2.19 and 2.21 (×2) Å and 1 Hf at 2.37 Å."}], "run_times": ["r²SCAN+rVV10 single point in our DFT code (36 atoms): 14 s on 4 vCPUs (AMD EPYC).", "r²SCAN+rVV10 rough relaxations of the search, up to eight in turn, in our DFT code, 18 runs (37 atoms): 62 to 2,411 s each on 4 vCPUs (AMD EPYC 9755).", "relaxations with a learned potential, and not DFT (37 atoms): 3 s on one shared H100.", "relaxations with the learned potential PET-MAD, and not DFT (37 atoms): 111 s on 16 vCPUs (AMD EPYC).", "r²SCAN+rVV10 single point in our DFT code, 6 runs (108 to 109 atoms): 45 to 610 s each on 16 vCPUs (AMD EPYC, AMD EPYC 9755, Intel Xeon Platinum 8259CL).", "r²SCAN+rVV10 relaxation in our DFT code, 13 runs (109 atoms): 221 to 877 s each on 16 vCPUs (AMD EPYC 9755, Intel Xeon 6975P-C, Intel Xeon Platinum 8124M).", "HSE06 single point in our DFT code (108 atoms): 17 s on one H200.", "HSE06 relaxation in our DFT code, 12 runs (109 atoms): 14 to 41 s each on one H100.", "HSE06 search for a lower electronic state in our DFT code, 6 runs (109 atoms): 47 to 114 s each on one H100.", "r²SCAN+rVV10 search for a lower electronic state in our DFT code, 4 runs (109 atoms): 710 to 2,925 s each on 16 vCPUs (Intel Xeon 6975P-C, Intel Xeon Platinum 8375C, Intel Xeon Platinum 8488C).", "screened hybrid single point in our DFT code (108 atoms): 819 s on 16 vCPUs (AMD EPYC).", "screened hybrid single point with a search for a lower electronic state in our DFT code, 4 runs (109 atoms): 170 to 245 s each on one H100.", "rev-vdW-DF2 single point in our DFT code (108 atoms): 30 s on 16 vCPUs (AMD EPYC).", "rev-vdW-DF2 relaxation with a search for a lower electronic state in our DFT code, 4 runs (109 atoms): 148 to 792 s each on 16 vCPUs (AMD EPYC 9755, Intel Xeon Platinum 8375C).", "r²SCAN+rVV10 spin–orbit single point in our DFT code (108 atoms): 107 s on 32 vCPUs (AMD EPYC).", "r²SCAN+rVV10 spin–orbit single point with a search for a lower electronic state in our DFT code, 4 runs (109 atoms): 30 to 171 s each on one H100."]}